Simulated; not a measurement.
{"formula": "ScGa", "space_group": "P4/mmm", "property": "optical response and colour of a metal", "method": {"name": "r²SCAN", "program": "dft", "known_error": "In our tests on 21 metals, its reflectance near 633 nm missed the measured one by 4 percentage points in the median, but by 19 to 28 in copper, TiN and AuAl₂, and in an earlier test by 38 in VN."}, "notes": ["The spectrum is that of independent particles, without local fields or spin–orbit coupling. The free electrons' damping isn't calculated, but taken as 0.1 eV. The transitions between bands are smeared by 0.1 eV, and their lifetimes, which would smooth peaks and dips, are left out.", "A reflectance is a flat surface's at normal incidence, and the colour is that of its mirror reflection in daylight. They and ε are means over polarisations. The film is free-standing and has that mean ε, and the sunlight is AM1.5G. The sphere is far smaller than the wavelength, and a value for a range is a mean over photon energy. The dip is the lowest clear local minimum from 390 to 750 nm, and its place is only rough.", "These are the figures of the magnetic order that is given, and can change much with that order. The plasma energy and colour can be far off if the moments are false.", "The lowest plasmon is taken as the first energy at which ε₁ rises through zero with an ε₂ under 2, or under 5 if that zero is sharp. The strongest peak of energy loss can lie far higher. Over 8 eV ε₁ often grazes zero, so the plasmon can be many eV wide, and another zero could have counted. Its energy hasn't been tested against measurement."], "caution": "The crystal's structure or ground state is in some doubt; see the notes after the results.", "structure": {"cell": {"a": 3.082, "c": 3.913}, "sites": [["Sc", "1a", 0, 0, 0], ["Ga", "1d", 0.5, 0.5, 0.5]], "relaxed_in": "r²SCAN", "starting_structure": "a guess, made by putting other elements into another crystal's structure, and relaxing or resizing it with learned potentials"}, "values": {"unscreened_plasma_energy_of_free_electrons_eV": 4.13, "least_unscreened_plasma_energy_over_polarisations_eV": 3.56, "polarisation_of_plasmon_and_onset": "across c", "lowest_plasmon_eV": 14.32, "interband_onset_eV": null, "reflectance_percent": {"450 nm": 54, "550 nm": 48, "633 nm": 47, "650 nm": 47}, "permittivity_at_633_nm": {"ε1": 4.4, "ε2": 16}, "dip_in_reflectance": {"wavelength_nm": 620, "reflectance_percent": 47}, "interband_ε2": {"0.5 eV": 39, "0.75 eV": 40, "1 eV": 29, "1.25 eV": 26, "1.5 eV": 19, "2 eV": 16, "3 eV": 16, "5 eV": 12}, "colour_CIELAB": {"L*": 75, "a*": 0, "b*": -5, "C*": 5}, "sunlight_absorbed_by_an_opaque_piece_percent": 44, "daylight_through_a_10_nm_film_percent": 24, "width_of_hyperbolic_range_eV": 0.0, "absorption_of_a_small_sphere_in_water_um2_per_um3": {"400 to 700 nm": 13, "700 to 1350 nm": 6.5}, "mean_interband_ε2_from_800_to_2500_nm": 31}, "ground_state": {"method": "r²SCAN", "program": "dft", "energy_above_hull_meV_per_atom": 48, "magnetic_order": "antiferromagnetic"}, "notes_on_the_results": {"notes": ["The free electrons' plasma energy is 4.13 eV (4.4 across c and 3.6 along c). The plasmon is given for light polarised across c, where the crystal conducts best. That polarisation's ε₁ first rises through zero at 1.07 eV, but with an ε₂ of 29 that is too damped to count as a plasmon. The lowest zero that is sharp, or has little loss, is the plasmon at 14.32 eV.", "Up to 8 eV, the mean ε₂ of the transitions between bands has local peaks of 20 at 2.6 eV and 12 at 5.0 eV. For light polarised across c, the ε₂ of the transitions between bands is already over 1 at 0.3 eV, the lowest energy that is looked at, so no onset is given. A clear window, in which it stays under 1 just above the plasmon, is looked for only where the plasmon lies under 5 eV.", "At 633 nm, depending on the polarisation, it reflects 48% across c and 44% along c, a contrast of 3 points by the unrounded values.", "The absorption of a small sphere of it in water has no strong, clear peak between 0.5 and 5 eV, but rises to 41 μm² per μm³ by 5 eV. The sphere's plasmon needs ε₁ near −3.5 and a small ε₂.", "From 4.95 eV to 6.07 eV, ε₁ is negative for one polarisation and positive for another, and that is the widest of several such stretches. But to count as hyperbolic it has to be larger in size than ε₂ in both, and no such range is 0.05 eV wide. Within that stretch it comes nearest at 5.92 eV, where ε is −6.4 + 6.9i across c and 1.5 + 10i along c.", "The remaining notes are on the crystal's structure and ground state.", "The crystal lies 48 meV per atom above another structure of this formula, a measured one (COD 2310243) in space group Cmcm.", "DFT often gives a metal weak moments that the real one lacks, so this one's may not be real."]}, "run_times": {"this_property": ["r²SCAN single point with independent-particle optics (4 atoms, 2,700 k-points, 1,350-point k-mesh for the optics, 58 bands, k·p interpolation between the k-points, spin-polarised): 2.1 min on 4 vCPUs (Intel Xeon)."]}}